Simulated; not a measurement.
{"formula": "BiIr2O6", "space_group": "P-31m", "property": "electric field gradients and quadrupole couplings", "method": {"name": "r²SCAN", "program": "dft", "known_error": "These runs use the DFT code's usual PAW data, as the ground state did."}, "notes": ["Spin–orbit coupling is left out, which can move the gradients at and beside Bi and Ir. In our tests it moved some heavy elements' by next to nothing, and Bi's in Bi₂Se₃ by over half.", "The gradients are those of the magnetic state, whose order, uneven filling of the orbitals or slight distortion can give a site a gradient or an asymmetry that the structure's symmetry forbids. Where it makes a site's atoms differ, the largest is given. An NQR line leaves out the hyperfine field of that order, which would split it.", "The gradient at Ir depends on how its open d shell is filled, which spin–orbit coupling, left out here, can change. In our tests on four salts of Fe with nearly degenerate d orbitals, the splittings were mostly 1.6 to 3 times too large.", "The remaining notes are on the crystal's structure and ground state.", "With spin–orbit coupling a gap in r²SCAN is usually too narrow, so it needn't be nearer the real one than the gap without.", "The magnetic orders were compared without spin–orbit coupling, which is strong on Ir, and can change which is lowest.", "r²SCAN can choose the wrong magnetic order, or give one to a crystal that really has none."], "caution": "The crystal's structure or ground state is in some doubt; see the notes after the results.", "values": {"sites": {"Bi": {"Vzz_1e21_V_per_m2": -13.1, "asymmetry": 0.0, "Vzz_axis": "along c", "isotope": "209Bi", "quadrupole_coupling_size_MHz": 134, "highest_NQR_line_MHz": 22.3}, "Ir": {"Vzz_1e21_V_per_m2": 6.69, "asymmetry": 0.0, "isotope": "191Ir", "quadrupole_coupling_size_MHz": 132, "highest_NQR_line_MHz": 66.0}, "O": {"Vzz_1e21_V_per_m2": -8.15, "asymmetry": 0.15, "isotope": "17O", "quadrupole_coupling_size_MHz": 5.05, "highest_NQR_line_MHz": 1.51}}}, "structure": {"cell": {"a": 5.269, "c": 4.805}, "sites": [["Bi", "1a", 0, 0, 0], ["Ir", "2d", "1/3", "2/3", 0.5], ["O", "6k", 0.3668, 0, 0.2805]], "relaxed_in": "r²SCAN", "starting_structure": "a calculated one from the Alexandria database"}, "ground_state": {"method": "r²SCAN", "program": "dft", "energy_above_hull_meV_per_atom": 66, "magnetic_order": "antiferromagnetic"}, "notes_on_the_results": {"notes": ["The gradients are for atoms at rest. Vzz is the tensor's principal value of largest size. A coupling is the size of eQVzz/h, for the isotope's tabulated quadrupole moment Q (Stone, IAEA, INDC(NDS)-0833, 2021, and for Bi arXiv:2503.19488).", "By Löwdin's projections in the DFT code, Bi's p orbital along the axis of Vzz holds 0.54 electrons, and the two across it 0.48 each on average. These counts move charge from anions to cations, so they compare only between sites with like neighbours, and to about 0.03 electron. In our tests an imbalance of under 0.2 electron followed the gradient poorly.", "The gradient at Ir is less sure than the known error says.", "The remaining notes are on the crystal's structure and ground state.", "Without a U, the gap in r²SCAN of a compound with moments on an open d shell can be several times too narrow."]}, "run_times": {"this_property": ["r²SCAN single point with electric field gradients (18 atoms, 600 k-points, spin-polarised): 57 s on 4 vCPUs (Intel Xeon).", "r²SCAN single point (18 atoms, 600 k-points, spin-polarised): 24 s on 16 vCPUs (AMD EPYC).", "Together these used 10 vCPU-minutes."]}}